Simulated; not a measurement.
{"series": "on AlN(10-10), with one NH₂ on each top Al and one H on each top N: first AlCl₃ monomer binds at N–H and loses Cl as HCl; and in this step HY replaces the grafted group's Cl with Y, releasing HCl", "what_changes": "the molecule HY", "about": "These values are gathered from the members' own records, and the series may have further members that aren't given here. A pair of members is compared in the methods that have both. The methods disagree on it if two put it in opposite orders, each by more than any stated margin, and it's otherwise too close to tell if one is within that margin. Signs are counted likewise. A percentage is null where the mean size is within the margin. Agreement between methods doesn't show that they're right.", "quantities": [{"quantity": "the barrier from the lowest earlier minimum on the surface to the saddle, in eV", "methods_and_checks": ["Plane-wave PAW DFT on slabs in the DFT code, with no zero-point terms. A learned potential proposed the structures, r²SCAN+rVV10 converged them, and any other method is a single point on those. This sort of step missed our check against measurements. Against 4 measured apparent activation energies, of silanes with silica's OH and of water with Al–CH₃, with zero-point terms added, r²SCAN+rVV10 was off by 0.27 eV on average (31% of their mean size), and too low in 2. On the same structures the error was 0.26 eV (30%) in HSE06-D3(BJ), 0.28 eV (33%) in rev-vdW-DF2, 0.48 eV (56%) in RPBE. Of 5 differences over 0.3 eV between those cases, r²SCAN+rVV10 had the right sign in 3, and was off by 0.45 eV (55%) on average. One reference was measured in supercritical CO₂, and one is our slope through two measured rates. No barrier of a metal precursor, or on a nitride, was checked. As a rough test of energies, one molecule's ligand exchanges in r²SCAN+rVV10 released this share of a whole cycle's measured heat, which includes the film's condensation: 72% for Al₂O₃. RPBE has no dispersion term, so can put a state that dispersion binds, as it does a large adsorbed molecule, far too high. The methods' agreement is therefore also counted without it."], "members": [{"member": "NH₃", "note": "Its own record lists a doubt.", "r²SCAN+rVV10": 0.87, "HSE06-D3(BJ)": 0.91, "rev-vdW-DF2": 0.81, "RPBE": 0.85, "ωB97M-V": 0.89}, {"member": "N₂H₄", "note": "Its own record lists a doubt.", "r²SCAN+rVV10": 0.87, "HSE06-D3(BJ)": 0.95, "rev-vdW-DF2": 0.84, "RPBE": 1.0, "ωB97M-V": 1.04}], "agreement": {"margin": 0.03, "all methods but RPBE": {"on_each_member's_sign": {"agree": 2, "disagree": 0}, "on_each_pair's_order": {"agree": 0, "disagree": 0, "too_close_to_tell": 1}}, "all methods": {"on_each_member's_sign": {"agree": 2, "disagree": 0}, "on_each_pair's_order": {"agree": 0, "disagree": 0, "too_close_to_tell": 1}}, "HSE06-D3(BJ) against r²SCAN+rVV10": {"on_each_member's_sign": {"agree": 2, "disagree": 0}, "on_each_pair's_order": {"agree": 0, "disagree": 0, "too_close_to_tell": 1}, "mean_difference": 0.06, "mean_absolute_difference_as_percent_of_the_mean_size": 6.9, "mean_absolute_difference_in_changes_between_members_as_percent_of_their_mean_size": null}, "rev-vdW-DF2 against r²SCAN+rVV10": {"on_each_member's_sign": {"agree": 2, "disagree": 0}, "on_each_pair's_order": {"agree": 0, "disagree": 0, "too_close_to_tell": 1}, "mean_difference": -0.045, "mean_absolute_difference_as_percent_of_the_mean_size": 5.2, "mean_absolute_difference_in_changes_between_members_as_percent_of_their_mean_size": null}, "ωB97M-V against r²SCAN+rVV10": {"on_each_member's_sign": {"agree": 2, "disagree": 0}, "on_each_pair's_order": {"agree": 0, "disagree": 0, "too_close_to_tell": 1}, "mean_difference": 0.095, "mean_absolute_difference_as_percent_of_the_mean_size": 10.9, "mean_absolute_difference_in_changes_between_members_as_percent_of_their_mean_size": null}, "RPBE against r²SCAN+rVV10": {"on_each_member's_sign": {"agree": 2, "disagree": 0}, "on_each_pair's_order": {"agree": 0, "disagree": 0, "too_close_to_tell": 1}, "mean_difference": 0.055, "mean_absolute_difference_as_percent_of_the_mean_size": 8.6, "mean_absolute_difference_in_changes_between_members_as_percent_of_their_mean_size": null}}}, {"quantity": "the largest rise on the whole way from the reactants to the products, any desorption included, in eV", "methods_and_checks": ["Plane-wave PAW DFT on slabs in the DFT code, with no zero-point terms. A learned potential proposed the structures, r²SCAN+rVV10 converged them, and any other method is a single point on those. This sort of step missed our check against measurements. Against 4 measured apparent activation energies, of silanes with silica's OH and of water with Al–CH₃, with zero-point terms added, r²SCAN+rVV10 was off by 0.27 eV on average (31% of their mean size), and too low in 2. On the same structures the error was 0.26 eV (30%) in HSE06-D3(BJ), 0.28 eV (33%) in rev-vdW-DF2, 0.48 eV (56%) in RPBE. Of 5 differences over 0.3 eV between those cases, r²SCAN+rVV10 had the right sign in 3, and was off by 0.45 eV (55%) on average. One reference was measured in supercritical CO₂, and one is our slope through two measured rates. No barrier of a metal precursor, or on a nitride, was checked. As a rough test of energies, one molecule's ligand exchanges in r²SCAN+rVV10 released this share of a whole cycle's measured heat, which includes the film's condensation: 72% for Al₂O₃. RPBE has no dispersion term, so can put a state that dispersion binds, as it does a large adsorbed molecule, far too high. The methods' agreement is therefore also counted without it."], "members": [{"member": "NH₃", "note": "Its own record lists a doubt.", "r²SCAN+rVV10": 1.57, "HSE06-D3(BJ)": 1.64, "rev-vdW-DF2": 1.46, "RPBE": 1.03, "ωB97M-V": 1.53}, {"member": "N₂H₄", "note": "Its own record lists a doubt.", "r²SCAN+rVV10": 1.96, "HSE06-D3(BJ)": 2.03, "rev-vdW-DF2": 1.85, "RPBE": 1.38, "ωB97M-V": 1.93}], "agreement": {"margin": 0.03, "all methods but RPBE": {"on_each_member's_sign": {"agree": 2, "disagree": 0}, "on_each_pair's_order": {"agree": 1, "disagree": 0}}, "all methods": {"on_each_member's_sign": {"agree": 2, "disagree": 0}, "on_each_pair's_order": {"agree": 1, "disagree": 0}}, "HSE06-D3(BJ) against r²SCAN+rVV10": {"on_each_member's_sign": {"agree": 2, "disagree": 0}, "on_each_pair's_order": {"agree": 1, "disagree": 0}, "mean_difference": 0.07, "mean_absolute_difference_as_percent_of_the_mean_size": 4.0, "mean_absolute_difference_in_changes_between_members_as_percent_of_their_mean_size": 0.0}, "rev-vdW-DF2 against r²SCAN+rVV10": {"on_each_member's_sign": {"agree": 2, "disagree": 0}, "on_each_pair's_order": {"agree": 1, "disagree": 0}, "mean_difference": -0.11, "mean_absolute_difference_as_percent_of_the_mean_size": 6.2, "mean_absolute_difference_in_changes_between_members_as_percent_of_their_mean_size": 0.0}, "ωB97M-V against r²SCAN+rVV10": {"on_each_member's_sign": {"agree": 2, "disagree": 0}, "on_each_pair's_order": {"agree": 1, "disagree": 0}, "mean_difference": -0.035, "mean_absolute_difference_as_percent_of_the_mean_size": 2.0, "mean_absolute_difference_in_changes_between_members_as_percent_of_their_mean_size": 2.6}, "RPBE against r²SCAN+rVV10": {"on_each_member's_sign": {"agree": 2, "disagree": 0}, "on_each_pair's_order": {"agree": 1, "disagree": 0}, "mean_difference": -0.56, "mean_absolute_difference_as_percent_of_the_mean_size": 31.7, "mean_absolute_difference_in_changes_between_members_as_percent_of_their_mean_size": 10.3}}}, {"quantity": "the saddle's energy from the gas, in eV", "methods_and_checks": ["Plane-wave PAW DFT on slabs in the DFT code, with no zero-point terms. A learned potential proposed the structures, r²SCAN+rVV10 converged them, and any other method is a single point on those. This sort of step missed our check against measurements. Against 4 measured apparent activation energies, of silanes with silica's OH and of water with Al–CH₃, with zero-point terms added, r²SCAN+rVV10 was off by 0.27 eV on average (31% of their mean size), and too low in 2. On the same structures the error was 0.26 eV (30%) in HSE06-D3(BJ), 0.28 eV (33%) in rev-vdW-DF2, 0.48 eV (56%) in RPBE. Of 5 differences over 0.3 eV between those cases, r²SCAN+rVV10 had the right sign in 3, and was off by 0.45 eV (55%) on average. One reference was measured in supercritical CO₂, and one is our slope through two measured rates. No barrier of a metal precursor, or on a nitride, was checked. As a rough test of energies, one molecule's ligand exchanges in r²SCAN+rVV10 released this share of a whole cycle's measured heat, which includes the film's condensation: 72% for Al₂O₃. RPBE has no dispersion term, so can put a state that dispersion binds, as it does a large adsorbed molecule, far too high. The methods' agreement is therefore also counted without it."], "members": [{"member": "NH₃", "note": "Its own record lists a doubt.", "r²SCAN+rVV10": 0.35, "HSE06-D3(BJ)": 0.39, "rev-vdW-DF2": 0.36, "RPBE": 0.87, "ωB97M-V": 0.39}, {"member": "N₂H₄", "note": "Its own record lists a doubt.", "r²SCAN+rVV10": 0.19, "HSE06-D3(BJ)": 0.28, "rev-vdW-DF2": 0.22, "RPBE": 1.01, "ωB97M-V": 0.38}], "agreement": {"margin": 0.03, "all methods but RPBE": {"on_each_member's_sign": {"agree": 2, "disagree": 0}, "on_each_pair's_order": {"agree": 0, "disagree": 0, "too_close_to_tell": 1}}, "all methods": {"on_each_member's_sign": {"agree": 2, "disagree": 0}, "on_each_pair's_order": {"agree": 0, "disagree": 1}}, "HSE06-D3(BJ) against r²SCAN+rVV10": {"on_each_member's_sign": {"agree": 2, "disagree": 0}, "on_each_pair's_order": {"agree": 1, "disagree": 0}, "mean_difference": 0.065, "mean_absolute_difference_as_percent_of_the_mean_size": 24.1, "mean_absolute_difference_in_changes_between_members_as_percent_of_their_mean_size": 31.2}, "rev-vdW-DF2 against r²SCAN+rVV10": {"on_each_member's_sign": {"agree": 2, "disagree": 0}, "on_each_pair's_order": {"agree": 1, "disagree": 0}, "mean_difference": 0.02, "mean_absolute_difference_as_percent_of_the_mean_size": 7.4, "mean_absolute_difference_in_changes_between_members_as_percent_of_their_mean_size": 12.5}, "ωB97M-V against r²SCAN+rVV10": {"on_each_member's_sign": {"agree": 2, "disagree": 0}, "on_each_pair's_order": {"agree": 0, "disagree": 0, "too_close_to_tell": 1}, "mean_difference": 0.115, "mean_absolute_difference_as_percent_of_the_mean_size": 42.6, "mean_absolute_difference_in_changes_between_members_as_percent_of_their_mean_size": 93.7}, "RPBE against r²SCAN+rVV10": {"on_each_member's_sign": {"agree": 2, "disagree": 0}, "on_each_pair's_order": {"agree": 0, "disagree": 1}, "mean_difference": 0.67, "mean_absolute_difference_as_percent_of_the_mean_size": 248.1, "mean_absolute_difference_in_changes_between_members_as_percent_of_their_mean_size": 187.5}}}, {"quantity": "the adsorption energy, in eV", "methods_and_checks": ["Plane-wave PAW DFT on slabs in the DFT code, with no zero-point terms. A learned potential proposed the structures, r²SCAN+rVV10 converged them, and any other method is a single point on those. This sort of step missed our check against measurements. Against 4 measured apparent activation energies, of silanes with silica's OH and of water with Al–CH₃, with zero-point terms added, r²SCAN+rVV10 was off by 0.27 eV on average (31% of their mean size), and too low in 2. On the same structures the error was 0.26 eV (30%) in HSE06-D3(BJ), 0.28 eV (33%) in rev-vdW-DF2, 0.48 eV (56%) in RPBE. Of 5 differences over 0.3 eV between those cases, r²SCAN+rVV10 had the right sign in 3, and was off by 0.45 eV (55%) on average. One reference was measured in supercritical CO₂, and one is our slope through two measured rates. No barrier of a metal precursor, or on a nitride, was checked. As a rough test of energies, one molecule's ligand exchanges in r²SCAN+rVV10 released this share of a whole cycle's measured heat, which includes the film's condensation: 72% for Al₂O₃. RPBE has no dispersion term, so can put a state that dispersion binds, as it does a large adsorbed molecule, far too high. The methods' agreement is therefore also counted without it."], "members": [{"member": "NH₃", "note": "Its own record lists a doubt.", "r²SCAN+rVV10": -0.52, "HSE06-D3(BJ)": -0.52, "rev-vdW-DF2": -0.45, "RPBE": 0.01, "ωB97M-V": -0.5}, {"member": "N₂H₄", "note": "Its own record lists a doubt.", "r²SCAN+rVV10": -0.68, "HSE06-D3(BJ)": -0.68, "rev-vdW-DF2": -0.62, "RPBE": 0.01, "ωB97M-V": -0.65}], "agreement": {"margin": 0.03, "all methods but RPBE": {"on_each_member's_sign": {"agree": 2, "disagree": 0}, "on_each_pair's_order": {"agree": 1, "disagree": 0}}, "all methods": {"on_each_member's_sign": {"agree": 0, "disagree": 0, "too_close_to_tell": 2}, "on_each_pair's_order": {"agree": 0, "disagree": 0, "too_close_to_tell": 1}}, "HSE06-D3(BJ) against r²SCAN+rVV10": {"on_each_member's_sign": {"agree": 2, "disagree": 0}, "on_each_pair's_order": {"agree": 1, "disagree": 0}, "mean_difference": 0.0, "mean_absolute_difference_as_percent_of_the_mean_size": 0.0, "mean_absolute_difference_in_changes_between_members_as_percent_of_their_mean_size": 0.0}, "rev-vdW-DF2 against r²SCAN+rVV10": {"on_each_member's_sign": {"agree": 2, "disagree": 0}, "on_each_pair's_order": {"agree": 1, "disagree": 0}, "mean_difference": 0.065, "mean_absolute_difference_as_percent_of_the_mean_size": 10.8, "mean_absolute_difference_in_changes_between_members_as_percent_of_their_mean_size": 6.2}, "ωB97M-V against r²SCAN+rVV10": {"on_each_member's_sign": {"agree": 2, "disagree": 0}, "on_each_pair's_order": {"agree": 1, "disagree": 0}, "mean_difference": 0.025, "mean_absolute_difference_as_percent_of_the_mean_size": 4.2, "mean_absolute_difference_in_changes_between_members_as_percent_of_their_mean_size": 6.3}, "RPBE against r²SCAN+rVV10": {"on_each_member's_sign": {"agree": 0, "disagree": 0, "too_close_to_tell": 2}, "on_each_pair's_order": {"agree": 0, "disagree": 0, "too_close_to_tell": 1}, "mean_difference": 0.61, "mean_absolute_difference_as_percent_of_the_mean_size": 101.7, "mean_absolute_difference_in_changes_between_members_as_percent_of_their_mean_size": 100.0}}}, {"quantity": "the reaction energy, in eV", "methods_and_checks": ["Plane-wave PAW DFT on slabs in the DFT code, with no zero-point terms. A learned potential proposed the structures, r²SCAN+rVV10 converged them, and any other method is a single point on those. This sort of step missed our check against measurements. Against 4 measured apparent activation energies, of silanes with silica's OH and of water with Al–CH₃, with zero-point terms added, r²SCAN+rVV10 was off by 0.27 eV on average (31% of their mean size), and too low in 2. On the same structures the error was 0.26 eV (30%) in HSE06-D3(BJ), 0.28 eV (33%) in rev-vdW-DF2, 0.48 eV (56%) in RPBE. Of 5 differences over 0.3 eV between those cases, r²SCAN+rVV10 had the right sign in 3, and was off by 0.45 eV (55%) on average. One reference was measured in supercritical CO₂, and one is our slope through two measured rates. No barrier of a metal precursor, or on a nitride, was checked. As a rough test of energies, one molecule's ligand exchanges in r²SCAN+rVV10 released this share of a whole cycle's measured heat, which includes the film's condensation: 72% for Al₂O₃. RPBE has no dispersion term, so can put a state that dispersion binds, as it does a large adsorbed molecule, far too high. The methods' agreement is therefore also counted without it."], "members": [{"member": "NH₃", "note": "Its own record lists a doubt.", "r²SCAN+rVV10": 1.05, "HSE06-D3(BJ)": 1.11, "rev-vdW-DF2": 1.01, "RPBE": 1.03, "ωB97M-V": 1.04}, {"member": "N₂H₄", "note": "Its own record lists a doubt.", "r²SCAN+rVV10": 0.92, "HSE06-D3(BJ)": 0.99, "rev-vdW-DF2": 0.86, "RPBE": 1.03, "ωB97M-V": 0.94}], "agreement": {"margin": 0.03, "all methods but RPBE": {"on_each_member's_sign": {"agree": 2, "disagree": 0}, "on_each_pair's_order": {"agree": 1, "disagree": 0}}, "all methods": {"on_each_member's_sign": {"agree": 2, "disagree": 0}, "on_each_pair's_order": {"agree": 0, "disagree": 0, "too_close_to_tell": 1}}, "HSE06-D3(BJ) against r²SCAN+rVV10": {"on_each_member's_sign": {"agree": 2, "disagree": 0}, "on_each_pair's_order": {"agree": 1, "disagree": 0}, "mean_difference": 0.065, "mean_absolute_difference_as_percent_of_the_mean_size": 6.6, "mean_absolute_difference_in_changes_between_members_as_percent_of_their_mean_size": 7.7}, "rev-vdW-DF2 against r²SCAN+rVV10": {"on_each_member's_sign": {"agree": 2, "disagree": 0}, "on_each_pair's_order": {"agree": 1, "disagree": 0}, "mean_difference": -0.05, "mean_absolute_difference_as_percent_of_the_mean_size": 5.1, "mean_absolute_difference_in_changes_between_members_as_percent_of_their_mean_size": 15.4}, "ωB97M-V against r²SCAN+rVV10": {"on_each_member's_sign": {"agree": 2, "disagree": 0}, "on_each_pair's_order": {"agree": 1, "disagree": 0}, "mean_difference": 0.005, "mean_absolute_difference_as_percent_of_the_mean_size": 1.5, "mean_absolute_difference_in_changes_between_members_as_percent_of_their_mean_size": 23.1}, "RPBE against r²SCAN+rVV10": {"on_each_member's_sign": {"agree": 2, "disagree": 0}, "on_each_pair's_order": {"agree": 0, "disagree": 0, "too_close_to_tell": 1}, "mean_difference": 0.045, "mean_absolute_difference_as_percent_of_the_mean_size": 6.6, "mean_absolute_difference_in_changes_between_members_as_percent_of_their_mean_size": 100.0}}}]}